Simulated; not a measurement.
{"formula": "Ti6In2N", "space_group": "P4/mmm", "property": "magnetic ground state among collinear orders", "method": {"name": "r²SCAN", "program": "dft", "known_error": "On metals with no moment on V to Ni or in an f shell in our tests, it told rightly whether a magnet has a net moment or is an antiferromagnet in 4 of 7, gave moments to 7 of 18 that have no magnetic order, and made weak magnets' moments several times too large. Its competing phases and elements may have used one too. Put on one zero, their energies agreed within 0.13 meV per atom in nine of ten, but about one magnetic run in fifty ended in another state."}, "notes": ["The moments are spins alone, and a site's is that within a sphere whose radius is about 0.4 of its atom's shortest bond.", "A label such as Ti1 counts that element's sites, in the structure's order.", "The polarisation is averaged over about 0.1 eV.", "r²SCAN can give a metal moments that are too large, or that the real one lacks, and can choose the wrong order."], "caution": "Some of these results are doubtful; see the notes after them.", "values": {"magnetic_order": "ferromagnetic", "kind_of_order_is_decided_in_this_method": false, "net_moment_μB_per_formula_unit": 4.77, "magnetisation_T": 0.38, "site_moments_μB": {"Ti1": 1.07, "Ti2": 0.2, "Ti3": 0.43}, "spin_polarisation_at_fermi_level_percent": 2, "list_of_orders": [{"order": "parallel spins", "energy_meV_per_magnetic_atom": 0}, {"order": "spins opposed in none of the Ti1–Ti1 pairs at 2.93 Å, none of the Ti1–Ti3 pairs at 2.99 Å, none of the Ti1–Ti1 pairs at 4.15 Å and all of the Ti3–Ti3 pairs at 4.25 Å (0.5 to 1.1 μB on only 2/3 of the Ti)", "energy_meV_per_magnetic_atom": 2.3}, {"order": "spins opposed in half of the Ti1–Ti1 pairs at 2.93 Å and all at 4.15 Å (1.0 μB on only 1/3 of the Ti)", "energy_meV_per_magnetic_atom": 30}]}, "structure": {"cell": {"a": 4.149, "c": 8.557}, "sites": [["Ti", "2e", 0, 0.5, 0.5], ["Ti", "2f", 0, 0.5, 0], ["Ti", "2g", 0, 0, 0.2482], ["In", "2h", 0.5, 0.5, 0.2515], ["N", "1a", 0, 0, 0]], "relaxed_in": "r²SCAN", "starting_structure": "a calculated one, made by putting other elements into a structure from the Materials Project or the Crystallography Open Database and relaxing it with the learned potential PET-OMat"}, "ground_state": {"method": "r²SCAN", "program": "dft", "energy_above_hull_meV_per_atom": 34}, "notes_on_the_results": {"notes": ["By their coarse meshes of k-points, the list's energies can be several meV off.", "The crystal lies 34 meV per atom above another structure of this formula, one built by analogy with a form of Ti₆In₂O, in space group P-3m1.", "The magnetic order is undecided, since the lowest states are too close to rank with confidence. One of them has opposed spins and no net moment, and the values are for another. The pairs that N bridges at over 140° are Ti–N–Ti at 4.15 Å (180°) and 4.25 Å (180°).", "This is the lowest state found from 14 collinear starts. The list's distances and energies, per magnetic atom, are from rougher runs with fewer k-points, on the structure relaxed from parallel spins. With the two compared states relaxed and with the full k-points, the best other state lies 1.8 meV per magnetic atom higher. The list leaves out further states, from +31 up. The atoms that count as magnetic here are 1/3 of the Ti."]}}